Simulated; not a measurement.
{"formula": "TiAuZnAl", "space_group": "Pmmm", "property": "electric field gradients and quadrupole couplings", "method": {"name": "r²SCAN", "program": "dft", "known_error": "These runs use the DFT code's usual PAW data, as the ground state did."}, "notes": ["The gradients are for atoms at rest. Vzz is the tensor's principal value of largest size. A coupling is the size of eQVzz/h, for the isotope's tabulated quadrupole moment Q (Stone, IAEA, INDC(NDS)-0833, 2021).", "Spin–orbit coupling is left out, which can move the gradients at and beside Au. In our tests it moved some heavy elements' by next to nothing, and Bi's in Bi₂Se₃ by over half.", "The gradients are those of the magnetic state, whose order, uneven filling of the orbitals or slight distortion can give a site a gradient or an asymmetry that the structure's symmetry forbids. Where it makes a site's atoms differ, the largest is given. An NQR line leaves out the hyperfine field of that order, which would split it."], "caution": "Some of these results are doubtful; see the notes after them.", "values": {"sites": {"Ti": {"Vzz_1e21_V_per_m2": -0.56, "asymmetry": 0.3, "isotope": "49Ti", "quadrupole_coupling_size_MHz": 3.34, "highest_NQR_line_MHz": 0.709}, "Au": {"Vzz_1e21_V_per_m2": 14.5, "asymmetry": 0.61, "Vzz_axis": "along a", "isotope": "197Au", "quadrupole_coupling_size_MHz": 191, "highest_NQR_line_MHz": 101}, "Zn": {"Vzz_1e21_V_per_m2": 3.4, "asymmetry": 0.7, "isotope": "67Zn", "quadrupole_coupling_size_MHz": 10.0, "highest_NQR_line_MHz": 2.79}, "Al": {"Vzz_1e21_V_per_m2": 2.26, "asymmetry": 0.27, "isotope": "27Al", "quadrupole_coupling_size_MHz": 8.03, "highest_NQR_line_MHz": 2.37}}}, "structure": {"cell": {"a": 3.897, "b": 4, "c": 4.011}, "sites": [["Ti", "1a", 0, 0, 0], ["Au", "1g", 0, 0.5, 0.5], ["Zn", "1f", 0.5, 0.5, 0], ["Al", "1d", 0.5, 0, 0.5]], "relaxed_in": "r²SCAN", "starting_structure": "a calculated one from the Alexandria database"}, "ground_state": {"method": "r²SCAN", "program": "dft", "energy_above_hull_meV_per_atom": 28, "magnetic_order": "antiferromagnetic"}, "notes_on_the_results": {"notes": ["By Löwdin's projections in the DFT code, Au's d orbitals hold 9.58 electrons, and dxy + dx²−y² − (dxz + dyz)/2 − dz² is −0.05, with z along the axis of Vzz. These counts move charge from anions to cations, so they compare only between sites with like neighbours, and to about 0.03 electron. A positive imbalance makes Vzz more positive, but uneven p orbitals, which aren't counted, often outweigh it.", "The gradient at Au is less sure than the known error says. Those of linear gold(I) were 11 to 38% too small, and those of square-planar gold(III) up to 1.9 mm/s off, most of all where the measured one is near zero.", "At Ti, Zn and Al, a coarser mesh of k-points may change the gradient by up to a quarter, or by 0.04 × 10²¹ V/m² where it is small.", "The remaining notes are on the crystal's structure and ground state.", "Only some starts reach its moments, and DFT often gives such a metal moments that the real one lacks, so this one's may not be real."]}, "run_times": {"this_property": ["r²SCAN single point with electric field gradients (8 atoms, 3,150 k-points, spin-polarised): 85 s on 16 vCPUs (Intel Xeon).", "r²SCAN single point with electric field gradients on a coarser k-mesh as a check (8 atoms, 1,452 k-points, spin-polarised): 61 s on 4 vCPUs (Intel Xeon).", "r²SCAN single point (8 atoms, 1,690 k-points, spin-polarised): 39 s on 16 vCPUs (AMD EPYC).", "Together these used 37 vCPU-minutes."]}}